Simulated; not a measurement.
{"material": "amorphous SiO₂/largely crystalline HfO₂ with an oxide layer of 75% Ba and 25% Dy", "family": "dipole layers between amorphous silica and largely crystalline hafnia", "design": {"dopant": "Ba", "codopant": "Dy", "share": 25}, "added_cations_1e14_per_cm2": {"Ba": 5.44, "Dy": 1.81}, "method": "Learned potentials made this structure. NEP89 quenched the two films, and PET-MAD relaxed them, and then, with every mass set to 25 u, melted the middle of the stack at 5000 K, held it at 3200 K for 4.5 ps, cooled it to 1400 K in 9 ps and then to 100 K, and relaxed it. r²SCAN in our DFT code at 500 eV (PAW, Γ point, dipole correction) then relaxed it for up to 12 steps, towards 0.12 eV/Å. Atoms tagged 0 stayed where the potentials put them, and those tagged 2 moved as one body. The undoped stacks' and crystalline oxides' values were calculated beforehand in our DFT code, with the same PAW files. A threshold shift is the vacuum step of a blank, which is the same stack with a layer of HfO₂, less this stack's. The learned potential is poor for open 4f shells, so it melted Y in place of Dy, and only the DFT relaxation tells the two apart. There Dy is trivalent, with its 4f electrons held in the core, so their levels are left out of the gap.", "check_against_measurements": "This method missed its check: for six elements, differences between mean shifts were 0.32 V off, where 0.25 was allowed and predicting no change gives 0.44. That supports a large change's direction, and not its size. The other quantities are unchecked. No measured shift was compared for Ba. Measured with Dy alone, in other stacks: about −0.25 V from a 1 nm cap, of which an unknown share reached the interface (Van Elshocht et al., Journal of Vacuum Science and Technology B 27, 209, 2009).", "limits": "There is no silicon channel, gate metal or fixed charge, and the layer was put at the interface by hand. The potentials have no explicit long-range electrostatics. PET-MAD's energies favour large dipoles more than r²SCAN's do, so it probably exaggerates differences between layers. The slab's free faces can set its gap. The melt's height is fixed by an assumed volume for each oxide, which the added thickness mostly repeats.", "note": "This is one small glass. Its step scatters from glass to glass by 0.6 to 1.2 V, depending on the layer, so only the mean of many is a prediction. A state's shares are as our DFT code divides it among the atoms, and another division would give other shares.", "caution": "Some of these results are doubtful; see the notes after them.", "zero_of_the_shifts": "The blank only adds HfO₂ to HfO₂, which should shift nothing, yet its vacuum step lies 0.26 ± 0.05 V from that of the stack with no layer, for an unknown cause. So the zero of these shifts is unsure by about that much, and those from the blank were mostly more negative than the measured ones.", "threshold_shift_of_all_cells_V": {"mean": -1.202, "standard_error": 0.08, "cells": 128, "mean_from_the_stack_with_no_layer": -0.937}, "r2SCAN": {"vacuum_step_hafnia_less_silica_eV": -0.489, "slab_gap_eV": 4.041, "highest_filled_state_shares": {"O": 0.94, "Si": 0.0, "Hf": 0.04, "Ba": 0.02, "Dy": 0.0}, "lowest_empty_state_shares": {"O": 0.44, "Si": 0.03, "Hf": 0.52, "Ba": 0.01, "Dy": 0.0}, "threshold_shift_V": -0.939, "largest_force_left_eV_per_angstrom": 0.092, "dopants": {"Ba": {"effective_coordination_number": 6.2, "oxygen_bond_angstrom": 2.763, "share_of_its_oxygens_on_Si": 0.77, "share_of_its_oxygens_on_Hf": 0.46}, "Dy": {"effective_coordination_number": 6.8, "oxygen_bond_angstrom": 2.345, "share_of_its_oxygens_on_Si": 0.13, "share_of_its_oxygens_on_Hf": 1.0}}, "Si_O_Si_bridges": 40, "oxygens_on_one_Si": 16, "O_O_bonds": 0}, "structure_from_the_learned_potentials": {"cell_angstrom": [10.5, 10.5, 30.0], "elements": "O Si Si Si O O O Si O O O Si Si O Si O Si Si Si O Si O O Si O O O Si Si O O O O O Si O O Si O O Si O O O O Si O O Si O O O O Si O Si O O O Si Si O O Si O O O O O O O O O O O O O O O Hf O O O Hf O O O Hf O O Hf O Hf O O O O Hf O O O Hf O O Hf O O Hf Hf Hf O O O Hf O Hf O O O O O Hf Hf Hf Hf O O O Hf Hf O O Hf O O O Hf Hf Hf O Hf O O O O O Ba Ba Dy O O O O O O Ba Ba Ba Ba Dy O", "tags": "00111100000110111001000110100110001110100111110011010100111110001101111012212111111212121221211121122221122121122121221212122111122212221121222111111111111111111", "positions_angstrom": [[3.377, 3.662, 6.093], [4.443, 4.417, 7.077], [7.264, 6.682, 9.17], [3.595, 8.637, 15.587], [8.54, 6.414, 12.956], [8.1, 10.28, 16.087], [4.053, 10.207, 8.542], [3.452, 9.07, 7.539], [10.32, 10.194, 5.906], [0.429, 7.787, 7.19], [9.6, 4.135, 7.404], [8.5, 8.662, 16.422], [4.839, 0.155, 9.972], [0.727, 4.237, 5.449], [4.646, 5.012, 12.588], [4.674, 1.801, 10.009], [9.673, 6.654, 14.175], [1.226, 7.245, 8.538], [0.24, 4.218, 8.523], [3.817, 9.662, 16.859], [5.361, 7.169, 7.021], [0.87, 9.965, 8.361], [9.397, 2.346, 5.416], [9.39, 8.7, 10.051], [0.114, 2.783, 12.138], [4.699, 8.564, 6.634], [7.056, 0.234, 12.77], [9.644, 3.925, 5.817], [10.428, 0.563, 9.036], [8.712, 9.265, 11.462], [9.163, 10.137, 9.323], [4.219, 6.012, 6.954], [7.773, 5.666, 8.049], [6.551, 6.678, 6.029], [1.433, 1.984, 11.478], [4.733, 4.243, 11.12], [9.984, 3.711, 9.855], [0.819, 9.331, 6.861], [4.169, 4.0, 13.73], [2.749, 7.837, 8.376], [1.814, 3.294, 6.296], [8.436, 7.742, 9.252], [0.72, 1.181, 10.245], [4.681, 7.436, 15.788], [0.57, 7.016, 13.519], [7.623, 1.086, 17.02], [6.019, 4.172, 6.684], [0.948, 5.666, 8.634], [7.642, 0.163, 11.284], [8.551, 1.564, 11.008], [9.992, 1.498, 7.783], [8.282, 3.998, 11.864], [1.41, 1.772, 5.885], [3.982, 3.261, 10.071], [2.364, 9.515, 6.41], [7.235, 5.285, 6.539], [6.247, 5.358, 12.959], [2.482, 3.018, 10.746], [0.407, 7.961, 9.916], [9.32, 2.997, 11.158], [7.597, 5.434, 12.086], [4.112, 3.984, 8.601], [5.928, 7.349, 8.549], [10.37, 1.303, 6.202], [7.142, 6.078, 10.663], [1.911, 0.972, 12.587], [1.483, 3.366, 7.894], [6.508, 10.456, 10.108], [4.205, 9.943, 11.234], [8.99, 7.97, 14.971], [7.13, 7.928, 16.792], [8.346, 4.826, 5.423], [8.571, 4.929, 17.57], [3.405, 5.348, 22.767], [10.404, 0.097, 22.764], [6.753, 6.588, 19.056], [6.904, 7.875, 22.577], [5.845, 9.114, 18.965], [10.357, 5.187, 19.837], [3.22, 8.386, 20.533], [3.616, 1.983, 18.453], [5.281, 1.549, 20.833], [1.108, 9.037, 19.828], [10.405, 3.874, 24.152], [1.29, 0.24, 17.673], [8.653, 2.58, 24.524], [10.45, 2.461, 18.703], [1.655, 1.211, 23.046], [3.276, 2.214, 15.786], [5.154, 7.833, 24.532], [3.405, 3.872, 24.149], [8.492, 6.56, 20.937], [5.156, 1.21, 23.046], [7.971, 0.996, 18.608], [1.823, 6.772, 20.907], [3.848, 9.325, 14.176], [3.403, 2.621, 22.563], [5.286, 7.302, 17.787], [3.268, 7.767, 18.61], [1.658, 5.02, 24.583], [3.405, 0.094, 22.761], [8.655, 6.466, 23.064], [1.654, 2.58, 24.517], [6.632, 3.644, 19.129], [8.087, 5.056, 19.427], [8.655, 10.277, 24.58], [10.406, 5.35, 22.771], [7.005, 8.049, 20.406], [10.404, 9.13, 24.159], [1.392, 8.712, 17.67], [0.657, 6.97, 18.352], [5.155, 2.579, 24.518], [10.397, 2.625, 22.565], [0.16, 3.298, 20.481], [5.155, 5.019, 24.582], [10.406, 7.348, 20.232], [10.396, 7.877, 22.578], [8.652, 7.834, 24.539], [8.206, 2.412, 16.275], [6.903, 2.623, 22.564], [0.348, 2.279, 15.693], [8.654, 1.213, 23.049], [7.198, 2.178, 20.33], [5.157, 6.462, 23.06], [6.906, 3.872, 24.152], [8.789, 1.112, 21.0], [5.019, 7.4, 20.888], [9.836, 8.918, 17.302], [4.678, 0.145, 18.295], [3.405, 9.128, 24.156], [6.907, 5.348, 22.769], [1.656, 10.275, 24.577], [1.855, 2.106, 17.043], [5.154, 10.275, 24.578], [1.652, 7.834, 24.531], [8.657, 5.021, 24.584], [9.854, 3.86, 16.577], [3.253, 2.008, 20.426], [6.905, 9.128, 24.158], [1.422, 1.38, 20.919], [1.655, 6.463, 23.06], [6.906, 0.095, 22.764], [3.402, 7.873, 22.575], [8.598, 3.621, 20.75], [5.99, 1.086, 17.028], [3.863, 6.414, 12.627], [9.666, 0.816, 14.121], [2.31, 8.527, 12.132], [2.268, 5.502, 18.825], [3.545, 10.311, 19.973], [4.332, 5.553, 17.82], [9.847, 5.275, 15.079], [2.099, 8.053, 15.862], [1.345, 4.216, 17.168], [2.23, 3.756, 20.184], [6.169, 8.203, 13.542], [2.238, 5.406, 14.801], [4.292, 1.349, 13.536], [5.455, 3.628, 16.654], [10.055, 0.21, 19.422], [8.858, 8.835, 19.993]]}, "structure_after_r2SCAN": {"cell_angstrom": [10.5, 10.5, 30.0], "elements": "O Si Si Si O O O Si O O O Si Si O Si O Si Si Si O Si O O Si O O O Si Si O O O O O Si O O Si O O Si O O O O Si O O Si O O O O Si O Si O O O Si Si O O Si O O O O O O O O O O O O O O O Hf O O O Hf O O O Hf O O Hf O Hf O O O O Hf O O O Hf O O Hf O O Hf Hf Hf O O O Hf O Hf O O O O O Hf Hf Hf Hf O O O Hf Hf O O Hf O O O Hf Hf Hf O Hf O O O O O Ba Ba Dy O O O O O O Ba Ba Ba Ba Dy O", "tags": "00111100000110111001000110100110001110100111110011010100111110001101111012212111111212121221211121122221122121122121221212122111122212221121222111111111111111111", "positions_angstrom": [[3.377, 3.662, 6.093], [4.443, 4.417, 7.077], [7.233, 6.642, 9.19], [3.485, 8.699, 15.368], [8.498, 6.505, 12.753], [7.98, 10.303, 15.777], [4.053, 10.207, 8.542], [3.452, 9.07, 7.539], [10.32, 10.194, 5.906], [0.429, 7.787, 7.19], [9.6, 4.135, 7.404], [8.365, 8.705, 16.191], [4.911, 0.162, 9.926], [0.727, 4.237, 5.449], [4.664, 5.017, 12.553], [4.75, 1.802, 9.943], [9.649, 6.718, 13.955], [1.226, 7.245, 8.538], [0.24, 4.218, 8.523], [3.764, 9.629, 16.691], [5.361, 7.169, 7.021], [0.87, 9.965, 8.361], [9.397, 2.346, 5.416], [9.403, 8.701, 10.072], [0.164, 2.768, 12.116], [4.699, 8.564, 6.634], [7.055, 0.27, 12.702], [9.644, 3.925, 5.817], [10.428, 0.563, 9.036], [8.803, 9.352, 11.472], [9.172, 10.092, 9.259], [4.219, 6.012, 6.954], [7.773, 5.666, 8.049], [6.551, 6.678, 6.029], [1.462, 1.949, 11.462], [4.773, 4.183, 11.126], [10.0, 3.731, 9.86], [0.819, 9.331, 6.861], [4.129, 4.058, 13.709], [2.749, 7.837, 8.376], [1.814, 3.294, 6.296], [8.397, 7.686, 9.42], [0.733, 1.176, 10.224], [4.445, 7.388, 15.558], [0.527, 7.112, 13.276], [7.432, 1.115, 16.652], [6.019, 4.172, 6.684], [0.948, 5.666, 8.634], [7.673, 0.194, 11.242], [8.593, 1.578, 10.939], [9.992, 1.498, 7.783], [8.313, 3.991, 11.874], [1.41, 1.772, 5.885], [4.023, 3.235, 10.059], [2.364, 9.515, 6.41], [7.235, 5.285, 6.539], [6.262, 5.314, 12.973], [2.534, 2.96, 10.738], [0.405, 7.955, 9.892], [9.355, 3.001, 11.166], [7.566, 5.404, 12.036], [4.112, 3.984, 8.601], [5.928, 7.349, 8.549], [10.37, 1.303, 6.202], [7.006, 5.927, 10.605], [1.923, 0.886, 12.526], [1.483, 3.366, 7.894], [6.576, 10.465, 10.029], [4.295, 9.967, 11.196], [8.981, 8.028, 14.774], [6.957, 7.973, 16.418], [8.346, 4.826, 5.423], [8.424, 4.952, 17.21], [3.221, 5.318, 22.413], [10.22, 0.068, 22.41], [6.602, 6.593, 18.696], [6.72, 7.846, 22.223], [5.717, 9.123, 18.693], [10.199, 5.176, 19.485], [3.024, 8.394, 20.217], [3.494, 2.001, 18.137], [5.109, 1.505, 20.444], [0.929, 9.034, 19.528], [10.221, 3.844, 23.799], [1.127, 0.264, 17.362], [8.469, 2.551, 24.17], [10.183, 2.486, 18.332], [1.47, 1.181, 22.693], [3.138, 2.15, 15.477], [4.97, 7.803, 24.179], [3.221, 3.843, 23.796], [8.317, 6.533, 20.587], [4.972, 1.18, 22.693], [7.684, 0.982, 18.264], [1.634, 6.759, 20.566], [3.869, 9.387, 13.993], [3.219, 2.592, 22.21], [5.048, 7.301, 17.549], [3.051, 7.745, 18.312], [1.474, 4.991, 24.23], [3.22, 0.065, 22.407], [8.471, 6.436, 22.71], [1.47, 2.55, 24.164], [6.456, 3.653, 18.781], [7.913, 5.054, 19.054], [8.471, 10.247, 24.227], [10.221, 5.32, 22.418], [6.847, 8.031, 20.082], [10.22, 9.1, 23.806], [1.266, 8.751, 17.416], [0.473, 6.993, 17.998], [4.971, 2.55, 24.165], [10.213, 2.596, 22.212], [-0.057, 3.262, 20.131], [4.971, 4.99, 24.229], [10.22, 7.327, 19.891], [10.212, 7.847, 22.224], [8.468, 7.804, 24.185], [8.047, 2.453, 15.982], [6.719, 2.594, 22.21], [0.214, 2.254, 15.404], [8.47, 1.184, 22.696], [7.023, 2.205, 19.998], [4.973, 6.432, 22.707], [6.722, 3.843, 23.798], [8.632, 1.142, 20.637], [4.824, 7.373, 20.5], [9.641, 9.02, 17.141], [4.649, 0.216, 18.044], [3.221, 9.099, 23.802], [6.723, 5.319, 22.415], [1.472, 10.246, 24.224], [1.741, 2.116, 16.732], [4.97, 10.246, 24.225], [1.468, 7.804, 24.177], [8.472, 4.992, 24.231], [9.712, 3.825, 16.274], [3.048, 1.981, 20.085], [6.721, 9.098, 23.805], [1.212, 1.35, 20.547], [1.471, 6.433, 22.707], [6.722, 0.066, 22.41], [3.218, 7.844, 22.222], [8.407, 3.647, 20.423], [5.803, 1.094, 16.55], [3.905, 6.424, 12.475], [9.874, 0.49, 13.966], [2.397, 8.51, 11.964], [2.056, 5.487, 18.541], [3.358, 10.295, 19.602], [4.139, 5.543, 17.568], [9.806, 5.324, 14.81], [1.934, 8.242, 15.541], [1.218, 4.2, 16.868], [2.015, 3.717, 19.852], [6.218, 8.219, 13.589], [2.166, 5.498, 14.646], [4.395, 1.355, 13.378], [5.312, 3.682, 16.311], [9.836, 0.187, 19.044], [8.677, 8.836, 19.715]]}, "notes_on_the_results": {"known_limit": "Where our DFT code holds a lanthanide's 4f shell in the core, it uses pslibrary's PAW files with an added f projector. That projector was set by agreement with VASP, so a repeat in VASP isn't wholly independent. "}, "run_times": ["melt and quench of 2 cells with the learned potential PET-MAD, 64 runs (161 atoms): 2,192 to 5,043 s each on 4 vCPUs (AMD EPYC, Intel Xeon).", "r²SCAN relaxation in our DFT code, 128 runs (161 atoms): 113 to 1,314 s each on 16 vCPUs (AMD EPYC, Intel Xeon).", "HSE06 single point in our DFT code, 4 runs (161 atoms): 537 to 1,134 s each on 16 vCPUs (AMD EPYC, Intel Xeon)."]}